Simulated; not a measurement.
{"formula": "HfCoSb", "space_group": "F-43m", "property": "relaxed structure and ground state", "method": {"name": "revPBE", "program": "dft", "in_general": "The crystal is relaxed with density functional theory in a plane-wave PAW code, using revPBE, a GGA functional, with spin. DFT starts from a learned potential's guess (PET-MAD or PET-OMat) where that lies near the starting structure, and from the starting structure too where the guess goes far. A few collinear magnetic orders are tried wherever a moment survives, and the relaxation keeps the starting symmetry unless such an order lowers it. All this is at 0 K, for perfectly ordered crystals, without zero-point energy, spin–orbit coupling, a Hubbard U or long-range dispersion forces."}, "structure": {"cell": {"a": 6.103}, "sites": [["Hf", "4a", 0, 0, 0], ["Co", "4c", 0.25, 0.25, 0.25], ["Sb", "4b", 0.5, 0.5, 0.5]], "relaxed_in": "revPBE", "starting_structure": "a calculated one from the Open Quantum Materials Database", "before_relaxation": {"space_group": "F-43m", "cell": {"a": 6.026}, "sites": [["Hf", "4a", 0, 0, 0], ["Co", "4c", 0.25, 0.25, 0.25], ["Sb", "4b", 0.5, 0.5, 0.5]]}}, "values": {"volume_Å3_per_atom": 18.94, "density_g_per_cm3": 10.5, "formation_energy_eV_per_atom": -0.655, "band_gap_eV": 1.13, "least_direct_gap_eV": 1.82, "magnetic_order": "none"}, "notes_on_the_results": {"notes": ["Relaxed HfCoSb: space group F-43m, 3 atoms in the primitive cell, 18.94 Å³ per atom, 10.50 g/cm³", "Neighbours: Hf has 4 Co at 2.64 Å and 6 Sb at 3.05 Å. Co has 4 Hf at 2.64 Å and 4 Sb at 2.64 Å. Sb has 4 Co at 2.64 Å and 6 Hf at 3.05 Å.", "Formation energy: −0.655 eV per atom, from hcp Hf (space group P6_3/mmc), ferromagnetic hcp Co (space group P6_3/mmc) and rhombohedral Sb (space group R-3m).", "Magnetism: no moments survive from a start with parallel spins.", "Band gap (revPBE): 1.13 eV, indirect, from L to X. The least direct gap is 1.82 eV, at X."]}, "run_times": {"this_calculation": ["The learned potential PET-OMat, first guess at the structure, which DFT may not use (3 atoms): 12 s on 4 vCPUs (AMD EPYC).", "revPBE single point, 2 runs (3 atoms): 4 s (6×6×6 k-mesh, spin-polarised) and 4 s (9×9×9 k-mesh) on 4 vCPUs (AMD EPYC).", "revPBE relaxation (3 atoms, 6×6×6 k-mesh, 4 steps): 4 s on 4 vCPUs (AMD EPYC).", "revPBE single point with band energies, 3 runs (3 atoms, 6×6×6 k-mesh): from 3 s (bands at 46 k-points) to 3 s (bands at 19 k-points) on 4 vCPUs (AMD EPYC), summing to 9 s.", "Together these used 2.2 vCPU-minutes."]}}